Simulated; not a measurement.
{"formula": "Zr3Ni6Ga2", "space_group": "Im-3m", "property": "Bader charges", "method": {"name": "r²SCAN, with Bader's analysis of the density", "program": "our DFT code", "known_error": "In our tests on over 100 crystals, our DFT code's and VASP's mean charges of an element differed by 0.01 e in the median, and by about 0.3 e at most, in perchlorates, where our DFT code's match a calculation with all the electrons."}, "notes": ["A Bader charge is not an oxidation state: in a salt it's usually smaller, and in an alloy it also counts how the atoms share the space.", "Our own script averages the atoms' charges, and gives any maximum of the density on a bond between two like atoms of a non-metal or metalloid to those atoms.", "Electrons between the atoms, as in an electride, count as an atom's unless the density has a maximum there."], "structure": {"cell": {"a": 8.53}, "sites": [["Zr", "12e", 0.28, 0, 0], ["Ni", "24h", 0, 0.3429, 0.3429], ["Ga", "8c", 0.25, 0.25, 0.25]], "relaxed_in": "r²SCAN", "starting_structure": "a calculated one from the Alexandria database"}, "values": {"mean_charges_e": {"Zr": 1.33, "Ni": -0.55, "Ga": -0.36}, "mean_basin_volumes_Å3": {"Zr": 15.8, "Ni": 12.8, "Ga": 15.4}}, "ground_state": {"method": "r²SCAN", "program": "our DFT code", "energy_above_hull_meV_per_atom": 25, "magnetic_order": "none"}, "run_times": {"this_property": ["Our DFT code, r²SCAN single point with Bader charges (22 atoms, 7×7×7 k-mesh): 76 s on 4 vCPUs (Intel Xeon)."]}}